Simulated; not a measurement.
{"formula": "ZnAl2Te4", "space_group": "I-4", "property": "point defect", "of": {"defect": "interstitial H"}, "method": {"name": "DD-RSH-CAM supercell at one k-point, with the atoms held where r²SCAN+rVV10 left them after a search in PBEsol, and corrected for its size", "program": "VASP 6.6.1, with our DFT code for the band gap and the permittivities, and pydefect 0.10.1 for the correction", "known_error": "Hydrogen's levels were 0.13 eV from measured ones on average in eight semiconductors."}, "notes": ["Charges from +1 to −1 were calculated, in a supercell of 56 atoms whose images lie 12.0 Å apart. There, at one mean-value k-point, away from Γ, VASP relaxed nine defect structures with PBEsol, and then, with r²SCAN+rVV10, the best at each charge that the defect held. A relaxation stops, often at its first step in the second functional, once it is predicted to gain under 4 meV more in the first or 8 meV in the second, and that gain is counted. One that runs out of steps may have up to 50 meV left. The size correction (after Kumagai and Oba) uses a static permittivity of 9.6 to 9.8 by axis.", "VASP then ran DD-RSH-CAM on four of the defect's structures and on the perfect cell, with the atoms held. Those are the states that were stable in r²SCAN or might become so, and the hybrid hasn't tested any other charge. The valence-band top is the perfect cell's highest level, moved by r²SCAN's step from its k-point to the true top, and the gap of 2.7 eV is DD-RSH-CAM's by our DFT code. These values leave out spin–orbit coupling, which narrows the ground state's gap by 0.27 eV. DD-RSH-CAM's share of exact exchange falls from 100% at short range to 14% at long range, which is the inverse of the crystal's electronic permittivity, and is half way between at 0.4 Å.", "Only its likeliest places were calculated, so a lower one may have been missed. Only the nearest neighbours are listed, so longer bonds may be left out.", "The remaining notes are on the crystal's structure and ground state.", "The gap in r²SCAN+rVV10 is typically 20 to 30% too narrow, by our tests.", "With spin–orbit coupling a gap in r²SCAN+rVV10 is usually too narrow, so it needn't be nearer the real one than the gap without."], "structure": {"cell": {"a": 6, "c": 11.829}, "sites": [["Zn", "2a", 0, 0, 0], ["Al", "2b", 0, 0, 0.5], ["Al", "2c", 0, 0.5, 0.25], ["Te", "8g", 0.2349, 0.2617, 0.6328]], "relaxed_in": "r²SCAN+rVV10", "starting_structure": "a calculated one from the Materials Project"}, "values": {"host_band_gap_eV": 2.7, "stable_charges": [1, -1], "transition_levels": [{"charges": "+1/-1", "above_valence_band_eV": 1.27, "below_conduction_band_eV": 1.43}]}, "ground_state": {"method": "r²SCAN+rVV10", "program": "our DFT code", "energy_above_hull_meV_per_atom": 0, "magnetic_order": "none"}, "notes_on_the_results": {"notes": ["As the Fermi level rises through the gap, the defect's charge goes from +1 to −1. (+1/−1) lies 1.27 eV above the valence-band top and 1.43 eV below the conduction-band bottom. It takes more than one electron at once (negative U), and there the charge 0 lies 0.72 eV higher.", "Counting from the valence-band top, the study from r²SCAN+rVV10's energies, in HSE06's gap of 2.4 eV, has (+1/−1) at 1.04 eV. That puts (+1/−1) 1.40 eV below HSE06's conduction-band bottom.", "At a charge of +1, it has 1 Te at 1.70 Å. At a charge of −1, it has 2 Al at 1.78 Å."]}, "run_times": {"this_property": ["Our DFT code, r²SCAN DFPT permittivity and Born charges with their ground state (7 atoms, 75 k-points, 7×7×7 k-mesh for the density and further k-points of its own for the field's response): 25 s on 16 vCPUs (AMD EPYC).", "Our DFT code, RPA@r²SCAN dielectric matrix at one q-point with its ground state (7 atoms, 4 k-points, 888 empty bands, 150 eV screening cutoff): 17 s on 16 vCPUs (AMD EPYC).", "Our DFT code, DD-RSH-CAM single point (7 atoms, 4×4×4 k-mesh): 52 s on 16 vCPUs (AMD EPYC).", "Our DFT code, DD-RSH-CAM's screened stand-in single point with band energies (7 atoms, 4×4×4 k-mesh, bands at 2 k-points): 67 s on 16 vCPUs (AMD EPYC).", "Our DFT code, r²SCAN single point, 2 runs (7 atoms): 8 s (4×4×4 k-mesh) and 13 s (200 k-points) on 4 vCPUs (AMD EPYC).", "Our DFT code, r²SCAN single point with band energies, 3 runs (7 atoms): from 8 s (5×5×5 k-mesh, bands at 4 k-points) to 15 s (4×4×4 k-mesh, bands at 62 k-points) on 4 vCPUs (AMD EPYC), summing to 37 s.", "Our DFT code, HSE06 single point with band energies (7 atoms, 4×4×4 k-mesh, bands at 2 k-points): 48 s on 16 vCPUs (AMD EPYC).", "Our DFT code, r²SCAN DFPT Γ-point phonons, permittivity and Born charges with their ground state (7 atoms, 75 k-points, 7×7×7 k-mesh for the density and further k-points of its own for the field's response): 44 s on 16 vCPUs (AMD EPYC).", "pydefect, finite-size charge corrections, 19 runs: 1 to 4 s each on 4 vCPUs, summing to 54 s.", "Its runs, timed or not, include those on the perfect crystal, and the semilocal search for the defect's structures."]}}